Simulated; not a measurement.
{"formula": "CsHgBeF6", "space_group": "C2", "property": "electric field gradients and quadrupole couplings", "method": {"name": "r²SCAN", "program": "dft", "known_error": "These runs use the DFT code's usual PAW data, as the ground state did."}, "notes": ["The gradients are for atoms at rest. Vzz is the tensor's principal value of largest size. A coupling is the size of eQVzz/h, for the isotope's tabulated quadrupole moment Q (Stone, IAEA, INDC(NDS)-0833, 2021). A site's number counts its element's sites in the structure's order.", "Spin–orbit coupling is left out, which can move the gradients at and beside Hg. In our tests it moved some heavy elements' by next to nothing, and Bi's in Bi₂Se₃ by over half.", "We haven't compared a gradient at Hg with measurement, so the known error doesn't cover it.", "The gradients are those of the magnetic state, whose order, uneven filling of the orbitals or slight distortion can give a site a gradient or an asymmetry that the structure's symmetry forbids. Where it makes a site's atoms differ, the largest is given. An NQR line leaves out the hyperfine field of that order, which would split it.", "The remaining notes are on the crystal's structure and ground state.", "r²SCAN can choose the wrong magnetic order, or give one to a crystal that really has none."], "caution": "Some of these results are doubtful; see the notes after them.", "structure": {"cell": {"a": 5.449, "b": 9.202, "c": 6.35, "beta": 89.68}, "sites": [["Cs", "2a", 0, 0, 0], ["Hg", "2b", 0, 0.3037, 0.5], ["Be", "2b", 0, 0.6297, 0.5], ["F", "4c", 0.1836, 0.5307, 0.3853], ["F", "4c", 0.1531, 0.7288, 0.6525], ["F", "4c", 0.143, 0.302, 0.7884]], "relaxed_in": "r²SCAN", "starting_structure": "a calculated one from the Alexandria database"}, "values": {"sites": {"Cs": {"Vzz_1e21_V_per_m2": 5.33, "asymmetry": 0.83, "isotope": "133Cs", "quadrupole_coupling_size_MHz": 0.442, "highest_NQR_line_MHz": 0.088}, "Hg": {"Vzz_1e21_V_per_m2": -10.2, "asymmetry": 0.33, "Vzz_axis": "at 16° to its shortest bond (to F)", "isotope": "201Hg", "quadrupole_coupling_size_MHz": 95.9, "highest_NQR_line_MHz": 48.8}, "Be": {"Vzz_1e21_V_per_m2": 0.14, "asymmetry": 0.73, "isotope": "9Be", "quadrupole_coupling_size_MHz": 0.179, "highest_NQR_line_MHz": 0.097}, "F1": {"Vzz_1e21_V_per_m2": -5.1, "asymmetry": 0.76}, "F2": {"Vzz_1e21_V_per_m2": 10.4, "asymmetry": 0.73}, "F3": {"Vzz_1e21_V_per_m2": 22.9, "asymmetry": 0.05}}}, "ground_state": {"method": "r²SCAN", "program": "dft", "energy_above_hull_meV_per_atom": 39, "magnetic_order": "antiferromagnetic"}, "notes_on_the_results": {"notes": ["Where the asymmetry is near 1, Vzz's sign and axis say little.", "The remaining notes are on the crystal's structure and ground state.", "The crystal's relaxation moved far from the starting structure.", "Where a spin is spread over several atoms, as here, the gap in r²SCAN was typically about half of HSE06's in our tests."]}, "run_times": {"this_property": ["r²SCAN single point with electric field gradients (18 atoms, 120 k-points, spin-polarised): 1.8 min on 4 vCPUs (Intel Xeon)."]}}